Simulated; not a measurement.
{"formula": "Cs3Al2Sb3", "space_group": "P2_1/m", "property": "point defect", "of": {"defect": "Cr on Al's site"}, "method": {"name": "DD-RSH-CAM supercell at one k-point, with the atoms held where r²SCAN+rVV10 left them after a search in PBEsol, and corrected for its size", "program": "Our DFT code for the hybrid's energies, with VASP 6.6.1 for the search and the defect's orbitals, our DFT code for the band gap and the permittivities, and pydefect 0.10.1 for the correction", "known_error": "Only four levels of V to Ni in semiconductors were checked, which were 0.5 eV from measured ones on average and up to 1.2. Those checks against measurement, and any on this hybrid's levels in the notes, took its energies from VASP, and weren't repeated with our DFT code's, which are used here."}, "notes": ["Charges from +3 to −3 were calculated, in a supercell of 48 atoms whose images lie 10.7 Å apart. There, at one mean-value k-point, away from Γ, VASP relaxed 39 defect structures with PBEsol, and then, with r²SCAN+rVV10, the best at each charge that the defect held. A relaxation stops, often at its first step in the second functional, once it is predicted to gain under 4 meV more in the first or 8 meV in the second, and that gain is counted. One that runs out of steps may have up to 50 meV left. The size correction (after Kumagai and Oba) uses a static permittivity of 9.7 to 15.3 by axis.", "Only the nearest neighbours are listed, so longer bonds may be left out.", "The remaining notes are on the crystal's structure and ground state.", "Without spin–orbit coupling, a narrow gap in r²SCAN+rVV10 of a compound of Sb, Te, Hg or Tl can be too wide as well as too narrow."], "caution": "Some of these results are doubtful; see the notes after them.", "structure": {"cell": {"a": 8.562, "b": 6.374, "c": 11.609, "beta": 109.52}, "sites": [["Cs", "2e", 0.0352, 0.25, 0.1455], ["Cs", "2e", 0.3499, 0.25, 0.9416], ["Cs", "2e", 0.9632, 0.25, 0.5973], ["Al", "4f", 0.4886, 0.4992, 0.3476], ["Sb", "2e", 0.3171, 0.25, 0.4629], ["Sb", "2e", 0.6812, 0.25, 0.2682], ["Sb", "2e", 0.718, 0.25, 0.8219]], "relaxed_in": "r²SCAN+rVV10", "starting_structure": "a guess, made by putting other elements into another crystal's structure, and relaxing or resizing it with learned potentials"}, "values": {"host_band_gap_eV": 1.45, "stable_charges": [1, 0, -1, -2], "transition_levels": [{"charges": "+1/0", "above_valence_band_eV": 0.16, "below_conduction_band_eV": 1.3}, {"charges": "0/-1", "above_valence_band_eV": 0.45, "below_conduction_band_eV": 1.0}, {"charges": "-1/-2", "above_valence_band_eV": 1.42, "below_conduction_band_eV": 0.03}]}, "ground_state": {"method": "r²SCAN+rVV10", "program": "our DFT code", "energy_above_hull_meV_per_atom": 0, "magnetic_order": "none"}, "notes_on_the_results": {"notes": ["VASP then ran DD-RSH-CAM on five of the defect's structures and on the perfect cell, with the atoms held. Those are the states that were stable in r²SCAN or might become so, with any other spin that lay lowest in PBEsol but that neither of the two could hold, and the hybrid hasn't tested any other charge. The valence-band top is the perfect cell's highest level, moved by r²SCAN's step from its k-point to the true top, and the gap of 1.5 eV is DD-RSH-CAM's by our DFT code. These values leave out spin–orbit coupling, which narrows the ground state's gap by 0.02 eV. DD-RSH-CAM's share of exact exchange falls from 100% at short range to 14% at long range, which is the inverse of the crystal's electronic permittivity, and is half way between at 0.4 Å. Our DFT code then ran each of VASP's DD-RSH-CAM supercells again, with its own PAW files, starting from VASP's spins, and sought no other spin. The hybrid's energies and forces, the potentials for its size corrections and the perfect cell's levels are all our DFT code's. VASP's runs give only the shapes and heights of the defect's orbitals, which decide whether a state counts, and the atoms' shares of the spin.", "As the Fermi level rises through the gap, the defect's charge goes from +1 to 0, then −1, then −2. (+1/0) lies 0.16 eV above the valence-band top and 1.30 eV below the conduction-band bottom. (0/−1) lies 0.45 eV above the valence-band top and 1.00 eV below the conduction-band bottom. (−1/−2) lies 1.42 eV above the valence-band top and 0.03 eV below the conduction-band bottom.", "Counting from the valence-band top, the study from r²SCAN+rVV10's energies, in HSE06's gap of 1.3 eV, has (+1/0) at 0.43 eV; (0/−1) at 0.73 eV. That puts (+1/0) 0.83 eV and (0/−1) 0.53 eV below HSE06's conduction-band bottom.", "At a charge of +1, with two unpaired electrons and 74% of the atoms' spin on one Cr, it has 4 Sb at 2.60 to 2.71 Å and 2 Al at 3.13 Å, where Al had 4 Sb at 2.67 to 2.79 Å and 2 Al at 3.19 Å. At a charge of 0, with three unpaired electrons and 86% of the atoms' spin on one Cr, it has 4 Sb at 2.65 to 2.81 Å and 2 Al at 3.08 to 3.11 Å, where Al had 4 Sb at 2.67 to 2.79 Å and 2 Al at 3.19 Å. At a charge of −1, with four unpaired electrons and 97% of the atoms' spin on one Cr, it has 4 Sb at 2.74 to 2.85 Å and 3 Al at 3.04 to 3.32 Å, where Al had 4 Sb at 2.67 to 2.79 Å and 3 Al at 3.18 to 3.48 Å. At a charge of −2, with five unpaired electrons and 97% of the atoms' spin on one Cr, it has 4 Sb at 2.84 to 2.89 Å and 3 Al at 2.99 to 3.27 Å, where Al had 4 Sb at 2.67 to 2.79 Å and 2 Al at 3.19 Å.", "In DD-RSH-CAM some of the charge is in a band at a charge of +3, so that state is left out.", "Where Cr has a partly filled d or f shell, its levels are less sure, since its structures and spins come from semilocal functionals, and a hybrid too can misplace such a shell. That near the conduction-band bottom, and at so high a charge, (−1/−2) may not lie in the gap at all, given the error of the correction for the cell's size."]}, "run_times": {"this_property": ["Our DFT code, r²SCAN DFPT permittivity and Born charges with their ground state (16 atoms, 36 k-points, further k-points of its own for the field's response): 4.1 min on 16 vCPUs (Intel Xeon).", "Our DFT code, RPA@r²SCAN dielectric matrix at one q-point with its ground state (16 atoms, 2 k-points, 2,491 empty bands, 100 eV screening cutoff): 90 s on 16 vCPUs (AMD EPYC).", "Our DFT code, DD-RSH-CAM single point (16 atoms, 24 k-points): 74 s on 32 vCPUs (AMD EPYC).", "Our DFT code, DD-RSH-CAM's screened stand-in single point with band energies (16 atoms, 24 k-points, bands at 3 k-points): 99 s on 32 vCPUs (AMD EPYC).", "Our DFT code, r²SCAN single point (16 atoms, 18 k-points): 5 s on 4 vCPUs (AMD EPYC).", "Our DFT code, r²SCAN single point (16 atoms, 72 k-points): 6 s on 16 vCPUs (AMD EPYC).", "Our DFT code, r²SCAN single point with band energies, 2 runs (16 atoms, 18 k-points): 6 s (bands at 27 k-points) and 8 s (bands at 56 k-points) on 16 vCPUs (AMD EPYC).", "Our DFT code, r²SCAN single point with band energies (16 atoms, 36 k-points, bands at 4 k-points): 10 s on 4 vCPUs (AMD EPYC).", "Our DFT code, HSE06 single point with band energies (16 atoms, 24 k-points, bands at 4 k-points): 1.8 min on 32 vCPUs (AMD EPYC).", "Our DFT code, r²SCAN DFPT Γ-point phonons, permittivity and Born charges with their ground state (16 atoms, 36 k-points, further k-points of its own for the field's response): 71 s on 16 vCPUs (AMD EPYC).", "pydefect, finite-size charge corrections, 51 runs: 1 to 4 s each on 4 vCPUs, summing to 1.9 min.", "Our DFT code, DD-RSH-CAM single point of a supercell, 6 runs (48 atoms, 1 k-point): from 7.3 min to 42 min (spin-polarised) on 4 vCPUs (Intel Xeon), summing to 2.6 h.", "Its runs, timed or not, include those on the perfect crystal, and the semilocal search for the defect's structures."]}}